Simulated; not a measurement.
{"step": "Ti(N(CH3)2)2Cl2* → Ti(N(CH3)2)2Cl* + Cl*", "covered_by": "Cl*, 12 in the cell, or 8.8 a nm²", "face": "C54-TiSi₂(111)", "about": "Part of a network of reactions for the thermal atomic layer deposition of TiSi2 on itself. The slab was cut from the crystal at rev-vdW-DF2's lattice (a = 4.805, b = 8.267, c = 8.541 Å), and is 6.9 Å thick, with its lowest 42% of atoms held and Si outermost. In rev-vdW-DF2 it had the lowest surface energy of 26 endings of 9 low-index faces that aren't polar, each in its smallest cell, at chemical potentials midway between those of the film's equilibria with its two neighbouring solids. In rev-vdW-DF2's tests of this slab with Cl, CO and an adatom, a finer k-mesh than the energies' moved an energy of adsorption by up to 0.01 eV (1.1%), a wider cell (where the site was the same) by 0.006 eV (0.5%), and more held layers by 0.04 eV (3.5%), where the percentages are of those energies' mean size. The film is taken to be this form of the crystal, though it may grow in another, or be amorphous.", "method": "Plane-wave PAW DFT in our DFT code. rev-vdW-DF2 made the structures and vibrations, from starts that learned potentials proposed, and r²SCAN+rVV10, optB88-vdW and RPBE are single points on those structures. optB88-vdW is close kin to rev-vdW-DF2, so their agreement shows little. RPBE has no dispersion, so it binds large fragments too weakly, to the slab and to each other. A star marks what is adsorbed. Energies are electronic, with no zero-point energy unless they say so. PET-MAD ran with D3 dispersion. The slab is Ti24Si48, with its lowest 30 atoms held, in a cell of 1.36 nm² by 27.5 Å, with a dipole correction. Its k-mesh is 2×2 shifted for structures and 3×3 for energies, which are extrapolated from a Gaussian smearing of 0.2 eV. Each energy had a search for lower electronic states. rev-vdW-DF2's also tested for a magnet, and the other methods have spin only where it found one. In a bond or a structure the slab's atoms are marked (s) and the layer's (l), and z is from the slab's highest atom under the layer alone. Atoms count as bonded within 1.22 times the sum of their covalent radii plus 0.1 Å, and hollows of different stacking aren't told apart. Wavenumbers are with the slab held still, so by the reduced mass the stretch of a bond to one of its atoms is too low, by up to about half where that atom is much the lighter. The layer is held still too, so the stretch of a heavy atom's bond to one of its light atoms can be several times too low. The layer's copies are spectators, and whatever the equation names is added to them. Every structure has that same count, which stay whole on the slab but are arranged anew, and its energy is taken against the layer alone, as its own search arranged it, which needn't be the lowest way. What is added can squeeze the spectators into the rest of a small cell, which can cost more than on a wide face at this coverage. Only a metal atom that is added, bare or in a complex, may bond to spectators, and not if one of its ligands is their like. Any other bond to one counts as another species, and so as another step. Whether such a layer would form, or last at a process's temperature, isn't tested here. Each reactant and product is at its lowest found, in a cell of its own with the whole layer. But Ti(N(CH3)2)2Cl2* was sought by landing the free molecule, so a lower form may lie behind a barrier. A path may pass through such a form, and the values still count from the given one.", "the_layer_alone_in_rev-vdW-DF2": {"copies_by_their_bonds": {"Cl to 1 Si and 1 Ti": 5, "Cl to 1 Si": 5, "Cl to 1 Si and 2 Ti": 2}, "it_rebuilds_the_face": "It moves atoms of the slab by up to about 1.8 Å."}, "search": "The learned potential PET-MAD began 36 scans and 80 guesses with the bonds half made, tried tops in 64 further arrangements of the spectators, and refined the lowest. DFT tried 1 of its lowest paths, and a lower one may exist. Moves between sites, of the spectators too, are taken to be faster than the step.", "known_errors": ["Against 15 barriers of small molecules on Ru, Rh, Ir and NiAl, derived from measurements (three are those of functionals that match molecular beams, one of them RPBE), the mean absolute error was 0.41 eV (46% of the mean size) in rev-vdW-DF2, 0.50 (55%) in r²SCAN+rVV10, 0.35 (39%) in optB88-vdW and 0.16 (18%) in RPBE. On average rev-vdW-DF2 put the 7 from the gas 0.56 eV (77%) too low, the 5 splittings on the surface 0.29 eV (31%) too low and the 3 recombinations 0.28 eV (22%) too high. In rev-vdW-DF2, 29 differences between them of over 0.2 eV (0.87 on average) were 58% off, and 86% had the right sign. So rev-vdW-DF2 missed our pass mark (0.2 eV and 25%, with differences under 50% off and 85% right in sign). RPBE met it. Trends between faces are barely tested. No measured case had a halogen, a precursor or a large ligand, or was on Mo or a silicide.", "In all 26 whole reactions that were checked against tabulated enthalpies (of metal halides, carbonyls and RuO₄), all four methods put the way from the gaseous precursor to the film too far uphill, by a mean 1.6 to 1.9 eV a molecule (47% to 57% of the mean size). Their spread doesn't show this error, and how it's shared among the steps is unknown.", "That check is of clean faces. Among spectators only two values were checked, water's binding among O on Ru and CO's barrier to burning among O on Rh (with 0.44 of a layer, against the measured 0.5), and the mean absolute error was 0.18 eV (20% of the mean size) in rev-vdW-DF2, 0.33 (37%) in r²SCAN+rVV10, 0.18 (21%) in optB88-vdW and 0.27 (30%) in RPBE. These are too few for a pass.", "A lower arrangement may exist. A fragment that is no step's reactant has seldom had such a start.", "Of 161 random states and tops on covered faces, a search twice as long from another seed found one lower by over 0.1 eV for 29 (18%), by 1.12 eV at most, and only a higher one for 25. It found one for 1 of the 2 that had none.", "In 14 random cases with no spin in the narrower cells, VASP's r²SCAN+rVV10 gave the saddles' heights over their two ends within 0.008 eV of this program's on average (1.0% of their mean size), and 0.04 eV at worst."], "outcome": "The top is a saddle that was converged on DFT's forces, with a negative curvature along its mode. DFT relaxations from its two sides gave the structures before and after it. Those could stop at 0.05 eV/Å, so either may be a shelf and no true minimum.", "top_above_the_reactants_eV": {"covered": {"r²SCAN+rVV10": 2.12, "optB88-vdW": 1.85, "RPBE": 3.28}, "clean": {"rev-vdW-DF2": 0.85, "r²SCAN+rVV10": 0.95, "optB88-vdW": 0.89, "RPBE": 0.91}}, "top_above_the_free_molecule_eV": {"covered": {"r²SCAN+rVV10": 1.51, "optB88-vdW": 1.07, "RPBE": 3.67, "signs": "agree"}, "clean": {"rev-vdW-DF2": -0.88, "r²SCAN+rVV10": -0.89, "optB88-vdW": -0.94, "RPBE": 1.08}}, "rise_of_the_top_from_the_clean_face_eV": {"r²SCAN+rVV10": 2.4, "optB88-vdW": 2.01, "RPBE": 2.59, "signs": "agree"}, "rates": {"about": "By transition-state theory, at kT/h over the highest in free energy of the top and the two sides, with no tunnelling, diffusion or count of equivalent paths. Where two fragments meet, a constant is per site, and is to be multiplied by both coverages. The adsorbate's atoms vibrate harmonically on a rigid slab, with imaginary modes and those under 50 cm⁻¹ raised to that, which understates the entropy of what is loosely bound. They leave out the layer's own vibrations and the entropy of its arrangements. The products apart have no energy here, so no rise to them is counted.", "°C": [200, 300, 400], "forward": {"rev-vdW-DF2_zero_point_change_to_the_top_eV": 0.03, "rev-vdW-DF2_prefactor_over_the_top_at_300_°C_per_s": "5.6e+10", "log10_rate_constant_per_s": {"rev-vdW-DF2": [-8.4, -5.1, -2.7], "r²SCAN+rVV10": [-12.1, -8.1, -5.3], "optB88-vdW": [-9.2, -5.8, -3.3], "RPBE": [-24.4, -18.3, -14.0], "range": [16.0, 13.2, 11.3], "range_without_RPBE": [3.7, 3.0, 2.6]}}, "from_the_gas": {"about": "Of an ideal gas that is trapped at every collision, and then either leaves or takes this step, on 15 sites a nm². It assumes a free way to where the path begins, which may be a ready hole in the layer, so the real chance may be orders of magnitude lower.", "collisions_per_site_and_s_at_10_Pa": [5600.0, 5100.0, 4700.0], "log10_chance_per_collision_if_the_way_in_is_free": {"rev-vdW-DF2": [-20.7, -18.2, -16.5], "r²SCAN+rVV10": [-23.8, -20.8, -18.7], "optB88-vdW": [-19.2, -17.0, -15.4], "RPBE": [-46.8, -39.8, -34.8], "range": [27.6, 22.8, 19.4], "range_without_RPBE": [4.6, 3.8, 3.3]}}}, "in_rev-vdW-DF2": {"apart": {"Ti(N(CH3)2)2Cl2*": "it lies clear of the slab"}, "along_the_path": {"before": {"eV_against_the_top_on_the_structures_mesh": -1.12, "parting_Ti1–Cl21_Å": 2.27, "bonded": "it lies clear of the slab"}, "top": {"eV_against_the_top_on_the_structures_mesh": 0.0, "parting_Ti1–Cl21_Å": 3.34, "bonded": "Ti to 1 Si; Cl to 2 Si"}, "after": {"eV_against_the_top_on_the_structures_mesh": -0.28, "parting_Ti1–Cl21_Å": 3.68, "bonded": "Ti to 1 Si; Cl to 1 Si"}}, "at_the_top": {"bonds_to_the_slab_Å": {"Ti1–Si(s)": [2.79], "Cl21–Si(s)": [2.36, 2.6]}, "own_bonds_Å": {"Ti1–N6": 1.88, "C2–N6": 1.46, "N6–C7": 1.46, "Ti1–N15": 1.87, "C11–N15": 1.46, "N15–C16": 1.46, "Ti1–Cl20": 2.23}, "bader_charge_e": 0.01, "bader_charges_e": {"Ti1": 1.81, "C2": 0.33, "N6": -1.09, "C7": 0.31, "C11": 0.32, "N15": -1.09, "C16": 0.33, "Cl20": -0.57, "Cl21": -0.63}, "work_function_eV": {"the_layer_alone": 5.43, "with_it": 4.65}, "wavenumbers_cm-1": "7 33 43 57 85 86 98 106 118 133 137 148 172 177 188 194 217 224 237 301 311 327 346 369 427 575 595 929 935 1028 1032 1046 1047 1096 1097 1116 1120 1232 1237 1382 1386 1406 1409 1412 1420 1429 1431 1436 1439 1455 1457 2895 2897 2899 2901 2947 2955 2956 2959 3002 3040 3047 3071", "to_the_nearest_spectators_Å": ["H3–Cl(l) 2.75", "H9–Cl(l) 2.81", "H12–Cl(l) 2.94"]}}, "notes": ["Ti(N(CH3)2)2Cl2* is bound differently on the clean face (Ti to 2 Si and 1 Ti; N to 1 Si (×2)), so the two faces' values are of unlike states.", "In RPBE the reactant lies above the free molecule at this structure, so barriers and rates from that state mean little there."], "doubts": ["Some of these results are doubtful; see the notes after them."], "notes_on_the_results": {"doubts": ["Ti(N(CH3)2)2Cl2*, with the layer, moves an atom of the slab by about 2.01 Å, so it doesn't simply lie on the face as that was cut.", "On a rigid slab the saddle has no imaginary mode, so its lowest one is left out of the rates.", "The top, with the layer, moves an atom of the slab by about 1.96 Å, so it doesn't simply lie on the face as that was cut."]}, "run_times": ["a search for a fragment's layers with the learned potential PET-MAD (96 atoms): 2,036 s on 16 vCPUs (AMD EPYC).", "anneals by molecular dynamics, and relaxations with a learned potential, and not DFT (84 atoms): 110 s on one shared H100.", "relaxations with a learned potential, and not DFT (84 atoms): 1 s on one shared H100.", "rev-vdW-DF2 relaxation of a slab in our DFT code, 5 runs (84 atoms): 70 to 115 s each on 16 vCPUs (AMD EPYC, Intel Xeon).", "rev-vdW-DF2 single point on a slab in our DFT code, with a search for lower electronic states, 4 runs (84 to 105 atoms): 32 to 455 s each on 16 vCPUs (AMD EPYC, Intel Xeon).", "a search for a fragment's poses with the learned potential PET-MAD (93 atoms): 564 s on 16 vCPUs (AMD EPYC).", "a search for a step's saddles with the learned potential PET-MAD, 2 runs (93 to 105 atoms): 525 to 4,274 s each on 16 vCPUs (AMD EPYC, Intel Xeon).", "a search for a fragment's poses among spectators with the learned potential PET-MAD (105 atoms): 1,001 s on 16 vCPUs (Intel Xeon).", "rev-vdW-DF2 search for a saddle and its ends in our DFT code, with the learned potential PET-MAD choosing the steps (105 atoms): 1,564 s on 16 vCPUs (Intel Xeon).", "r²SCAN+rVV10 single point on a slab in our DFT code, with a search for lower electronic states, 2 runs (84 to 105 atoms): 151 to 217 s each on 16 vCPUs (AMD EPYC).", "optB88-vdW single point on a slab in our DFT code, with a search for lower electronic states, 2 runs (84 to 105 atoms): 69 to 111 s each on 16 vCPUs (AMD EPYC, Intel Xeon).", "RPBE single point on a slab in our DFT code, with a search for lower electronic states, 2 runs (84 to 105 atoms): 43 to 58 s each on 16 vCPUs (AMD EPYC, Intel Xeon).", "rev-vdW-DF2 force constants of an adsorbate by finite differences in our DFT code, 4 runs (105 atoms): 605 to 892 s each on 16 vCPUs (AMD EPYC, Intel Xeon)."]}